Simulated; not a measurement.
{"material": "amorphous Si₅₈H₄₂ at 1.839 g/cm³", "family": "covalent amorphous films", "design": {"base": "Si", "second": "H", "second_percent": 42, "third": null, "third_percent": 0, "fourth": null, "fourth_percent": 0, "packing": 88}, "nominal_atomic_percent": {"H": 42.0, "Si": 58.0}, "method": "One cell of this glass, which learned potentials quenched from the melt and DFT then relaxed. One cell's values scatter about the glass's. Springs hindered gas molecules from forming while it was hot, and where there is Si they also hinder any O from bonding to C or H. The density is an input. So fast a quench leaves far more dangling bonds than a real film has, and the composition may really crystallise or unmix. VASP then calculated the cells in r²SCAN+rVV10 at one k-point, without spin. A cell counts as relaxed if no force is over 0.15 eV/Å. A learned potential proposes how the ions follow a strain or a field, and directions in which it slides are pinned. That can leave one cell's modulus a fifth too high. The moduli are Voigt's averages, an upper bound. Neighbours are counted within 0.4 Å of the sum of their covalent radii but not across four-membered rings, and their means are over the atoms other than hydrogen. The mean bond length averages each kind of bond's median, and leaves out bonds to hydrogen. The formation energy is from the elements' crystals and molecules, whose runs had their own cutoff and k-meshes, with no correction. The electrons' responses are plain r²SCAN's. The spectrum is of independent electrons on a finer mesh, with the empty bands raised by HSE06's shift. The index is at 633 nm, from ε∞ in a finite field, with that spectrum's dispersion. A defect's absorption can pull a cell's index below √ε∞.", "check_against_measurements": {"summary": "Against measurements on deposited films, at their measured densities, this method's mean error, and its root-mean-square error in a change, were: Young's modulus 15% high and 31% (9 cases, and 4 with no value); index 31% high and 76% (10 cases, and 7 with no value); dielectric constant κ 4% low and 23% (13 cases, and 1 with no value). Over amorphous materials of all sorts, they were 1% high and 2% for 50 bond lengths, and 1% high and 13% for 53 coordination numbers. The index did no better than predicting no change. No formation energy or thermal conductivity was compared.", "properties": {"Young's modulus": {"bar": "missed, with an error in a change of 31%, against a bar of 22% and 143% for predicting no change", "least_change_taken_as_resolved": "37%"}, "dielectric constant κ": {"bar": "missed, with an error in a change of 23%, against a bar of 15% and 40% for predicting no change", "least_change_taken_as_resolved": "27%"}, "mean bond length": {"bar": "missed, with an error in a change of 2.7% among films, against a bar of 2% and 22% for predicting no change", "least_change_taken_as_resolved": "4%"}, "mean coordination number": {"bar": "missed, with an error in a change of 13% (15% among films), against a bar of 10% and 69% for predicting no change", "least_change_taken_as_resolved": "17%"}}, "failed": {"refractive index": "an error in a change of 76%, against a bar of 3.5% and 18% for predicting no change"}}, "atoms_in_the_cell": {"H": 60, "Si": 83}, "density_g_per_cm3": 1.839, "youngs_modulus_gpa": 53.908, "mean_coordination": 3.988, "mean_bond_length_angstrom": 2.336, "formation_energy_ev_per_atom": 0.177, "pressure_gpa": 1.761, "bulk_modulus_gpa": 39.361, "shear_modulus_gpa": 21.195, "failures": [], "structure_from_the_learned_potential": {"cubic_cell_side_angstrom": 12.926, "positions_angstrom": {"H": [[12.367, 4.861, 9.502], [12.622, 4.516, 0.589], [10.958, 8.207, 7.536], [12.717, 7.844, 5.84], [6.701, 3.26, 1.589], [9.811, 7.331, 11.422], [0.781, 1.271, 6.339], [10.195, 5.73, 5.758], [1.257, 8.229, 4.044], [12.067, 10.706, 7.0], [10.977, 5.023, 11.599], [2.076, 9.431, 2.12], [9.38, 7.88, 5.377], [11.359, 12.654, 5.818], [1.337, 10.61, 0.077], [12.422, 12.887, 7.913], [2.681, 1.413, 11.294], [4.423, 9.915, 2.167], [2.955, 8.005, 9.847], [12.13, 10.326, 9.478], [1.726, 7.3, 7.166], [11.97, 9.339, 2.31], [1.19, 12.62, 4.928], [6.148, 9.868, 10.333], [12.424, 5.694, 6.654], [12.09, 2.195, 12.324], [5.103, 3.31, 11.339], [1.948, 10.54, 5.573], [0.666, 5.715, 12.762], [2.348, 6.558, 4.9], [4.268, 2.361, 1.554], [5.307, 11.629, 3.382], [3.741, 1.617, 8.317], [0.98, 12.861, 8.848], [1.535, 7.72, 11.901], [3.522, 8.715, 7.774], [1.573, 4.893, 3.292], [10.097, 12.108, 4.046], [0.789, 3.033, 10.794], [12.211, 7.254, 9.373], [6.7, 10.134, 4.732], [1.815, 7.161, 1.474], [10.631, 3.427, 0.801], [7.468, 12.203, 4.749], [0.834, 2.078, 8.538], [3.046, 3.725, 11.536], [12.293, 1.424, 1.728], [10.629, 5.88, 8.094], [8.354, 10.242, 11.024], [12.14, 7.463, 11.852], [3.057, 4.614, 2.12], [10.525, 12.021, 1.586], [5.097, 10.974, 12.14], [1.954, 10.71, 8.932], [0.019, 0.74, 10.656], [10.346, 10.09, 5.389], [12.17, 10.57, 12.5], [0.258, 12.738, 0.218], [4.09, 10.076, 10.012], [1.958, 9.78, 11.079]], "Si": [[5.947, 6.611, 8.862], [11.469, 12.052, 7.163], [11.061, 2.918, 7.252], [7.657, 9.814, 3.643], [6.422, 2.638, 11.399], [6.725, 12.623, 5.969], [2.831, 8.236, 1.668], [4.822, 6.102, 12.762], [4.23, 8.709, 6.47], [11.475, 4.656, 1.501], [9.904, 4.59, 10.649], [8.161, 6.557, 1.754], [7.065, 6.071, 5.789], [9.689, 9.07, 4.536], [4.487, 1.097, 2.324], [5.146, 12.329, 11.52], [1.351, 6.281, 11.591], [9.262, 0.97, 9.89], [3.986, 0.146, 8.103], [9.308, 2.435, 0.474], [10.26, 0.658, 3.954], [0.108, 7.388, 4.463], [11.783, 3.841, 3.613], [10.813, 7.841, 12.391], [6.26, 9.541, 0.469], [4.387, 12.596, 5.885], [9.508, 11.567, 0.588], [3.704, 1.444, 4.5], [7.501, 11.47, 7.882], [6.762, 0.549, 2.019], [4.186, 3.846, 7.566], [5.395, 3.047, 4.655], [7.846, 5.281, 3.679], [10.458, 6.787, 1.472], [1.869, 4.179, 6.496], [6.665, 8.189, 2.34], [10.678, 10.249, 9.846], [6.482, 3.072, 7.854], [3.348, 5.157, 11.259], [0.455, 2.463, 7.157], [2.208, 12.144, 9.207], [10.734, 2.71, 9.566], [7.558, 5.173, 7.891], [4.521, 7.346, 2.997], [4.985, 5.043, 5.784], [6.113, 4.028, 2.722], [7.043, 1.585, 9.481], [11.046, 5.192, 6.848], [3.419, 10.551, 5.333], [12.322, 1.585, 3.213], [7.18, 9.353, 11.255], [9.082, 6.335, 9.343], [4.365, 5.302, 1.948], [8.091, 9.349, 7.378], [5.9, 12.498, 9.307], [8.16, 3.957, 12.072], [1.579, 12.064, 0.177], [0.72, 5.068, 4.497], [8.736, 1.815, 2.612], [0.22, 6.122, 9.583], [11.328, 8.227, 3.081], [7.352, 7.128, 10.686], [4.006, 10.942, 3.147], [1.841, 6.037, 7.938], [9.656, 12.0, 8.628], [7.441, 11.225, 1.75], [4.25, 8.425, 12.756], [9.466, 2.072, 5.694], [2.681, 12.558, 2.143], [7.114, 1.977, 5.946], [9.0, 0.483, 12.16], [2.86, 12.857, 11.338], [9.876, 8.432, 8.539], [3.782, 6.88, 5.114], [1.5, 0.703, 3.878], [12.542, 2.138, 10.911], [3.86, 5.582, 9.037], [3.243, 9.128, 10.772], [6.365, 7.983, 6.954], [9.44, 3.634, 3.993], [6.689, 0.749, 12.648], [7.137, 5.904, 12.671], [10.782, 10.136, 12.189]]}}, "structure_relaxed_by_dft": {"cubic_cell_side_angstrom": 12.926, "positions_angstrom": {"H": [[12.42, 4.797, 9.505], [12.628, 4.416, 0.516], [10.979, 8.166, 7.556], [12.645, 7.816, 5.853], [6.724, 3.254, 1.548], [9.576, 7.408, 11.51], [0.793, 1.303, 6.298], [10.18, 5.643, 5.701], [1.208, 8.253, 4.056], [12.079, 10.72, 7.059], [10.969, 5.05, 11.61], [2.079, 9.411, 2.149], [9.491, 7.725, 5.39], [11.373, 12.666, 5.855], [1.411, 10.554, 0.074], [12.415, 0.003, 7.964], [2.715, 1.419, 11.321], [4.427, 9.913, 2.191], [3.002, 7.984, 9.857], [12.113, 10.327, 9.477], [1.702, 7.382, 7.162], [11.928, 9.29, 2.299], [1.182, 12.605, 4.933], [6.298, 9.98, 10.356], [12.422, 5.633, 6.579], [12.014, 2.115, 12.32], [5.073, 3.286, 11.41], [1.936, 10.553, 5.59], [0.576, 5.822, 12.767], [2.357, 6.633, 4.862], [4.293, 2.362, 1.536], [5.31, 11.643, 3.425], [3.757, 1.632, 8.338], [0.974, 12.88, 8.888], [1.444, 7.816, 11.849], [3.528, 8.741, 7.789], [1.539, 4.888, 3.266], [10.144, 12.067, 4.046], [0.773, 2.963, 10.836], [12.127, 7.19, 9.313], [6.623, 10.167, 4.723], [1.886, 7.121, 1.452], [10.604, 3.395, 0.775], [7.459, 12.251, 4.722], [0.855, 2.075, 8.544], [2.991, 3.795, 11.526], [12.325, 1.377, 1.729], [10.639, 5.881, 8.057], [8.496, 10.156, 11.151], [11.949, 7.429, 11.648], [3.065, 4.586, 2.14], [10.573, 12.055, 1.582], [5.096, 10.959, 12.159], [1.992, 10.721, 8.931], [12.875, 0.671, 10.635], [10.571, 10.014, 5.335], [12.203, 10.5, 12.49], [0.258, 12.678, 0.197], [4.205, 10.041, 9.977], [2.046, 9.818, 11.042]], "Si": [[5.926, 6.674, 8.861], [11.475, 12.071, 7.208], [11.049, 2.898, 7.26], [7.653, 9.818, 3.705], [6.403, 2.631, 11.423], [6.735, 12.646, 5.969], [2.859, 8.235, 1.677], [4.8, 6.112, 12.772], [4.252, 8.732, 6.49], [11.496, 4.626, 1.448], [9.908, 4.627, 10.634], [8.165, 6.53, 1.764], [7.047, 6.093, 5.798], [9.62, 9.054, 4.719], [4.493, 1.098, 2.321], [5.165, 12.303, 11.514], [1.293, 6.36, 11.596], [9.238, 0.996, 9.884], [3.985, 0.16, 8.106], [9.244, 2.442, 0.474], [10.275, 0.623, 3.968], [0.052, 7.404, 4.459], [11.774, 3.817, 3.575], [10.718, 7.844, 12.361], [6.302, 9.546, 0.506], [4.4, 12.596, 5.891], [9.545, 11.587, 0.598], [3.728, 1.445, 4.508], [7.498, 11.455, 7.866], [6.774, 0.543, 2.044], [4.19, 3.892, 7.566], [5.412, 3.069, 4.627], [7.843, 5.274, 3.701], [10.457, 6.756, 1.448], [1.814, 4.231, 6.515], [6.701, 8.184, 2.372], [10.655, 10.235, 9.833], [6.477, 3.085, 7.863], [3.3, 5.228, 11.247], [0.445, 2.459, 7.165], [2.21, 12.158, 9.221], [10.72, 2.732, 9.571], [7.522, 5.184, 7.895], [4.556, 7.331, 2.996], [4.977, 5.06, 5.76], [6.138, 4.017, 2.686], [7.005, 1.581, 9.484], [11.034, 5.167, 6.82], [3.409, 10.555, 5.35], [12.33, 1.557, 3.216], [7.246, 9.354, 11.306], [9.047, 6.363, 9.34], [4.365, 5.283, 1.954], [8.208, 9.412, 7.114], [5.895, 12.463, 9.295], [8.158, 3.972, 12.037], [1.594, 12.02, 0.184], [0.686, 5.089, 4.473], [8.747, 1.809, 2.633], [0.193, 6.112, 9.567], [11.243, 8.212, 3.097], [7.331, 7.143, 10.701], [4.015, 10.948, 3.169], [1.827, 6.114, 7.927], [9.634, 12.014, 8.639], [7.488, 11.233, 1.791], [4.284, 8.457, 12.774], [9.474, 2.052, 5.699], [2.692, 12.556, 2.143], [7.115, 2.001, 5.945], [9.006, 0.481, 12.145], [2.882, 12.858, 11.359], [9.838, 8.441, 8.492], [3.791, 6.911, 5.123], [1.52, 0.7, 3.896], [12.505, 2.08, 10.915], [3.847, 5.658, 9.023], [3.32, 9.128, 10.754], [6.412, 8.042, 6.96], [9.438, 3.628, 4.008], [6.703, 0.735, 12.663], [7.111, 5.897, 12.676], [10.79, 10.139, 12.181]]}}, "run_times": ["melt and quenches on learned NEPs in LAMMPS, and an anneal on PET-MAD-S 1.6, 6 runs (142 to 143 atoms): 5,022 to 6,532 s each on 4 vCPUs (AMD EPYC).", "r²SCAN+rVV10 relaxation in VASP, 6 runs (142 to 143 atoms): 341 to 972 s each on 16 vCPUs (AMD EPYC).", "r²SCAN response to a field in VASP, 4 runs (143 atoms): 613 to 940 s each on 16 vCPUs (AMD EPYC).", "r²SCAN+rVV10 force constants in VASP, 4 runs (143 atoms): 424 to 591 s each on 16 vCPUs (AMD EPYC, Intel Xeon).", "r²SCAN+rVV10 elastic constants in VASP, 6 runs (142 to 143 atoms): 470 to 1,108 s each on 16 vCPUs (AMD EPYC, Intel Xeon).", "HSE06 levels in VASP, 4 runs (143 atoms): 88 to 121 s each on 16 vCPUs (AMD EPYC).", "r²SCAN optical spectrum in VASP, 4 runs (143 atoms): 286 to 498 s each on 16 vCPUs (AMD EPYC, Intel Xeon)."]}